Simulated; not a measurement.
{"formula": "NaIn(SeO4)2", "space_group": "C2/m", "property": "refractive index and optical absorption", "method": {"name": "r²SCAN by independent particles, moved to HSE06's gap, without excitons, local fields, phonons or spin–orbit coupling", "program": "dft", "known_error": "In our tests on 54 crystals with direct gaps over 1.2 eV, it missed the refractive index measured below the gap by 3% on average, while Abbe numbers were about a quarter too high, and absorption near the edge was often only half the measured."}, "notes": ["The remaining notes are on the crystal's structure and ground state.", "The gap in r²SCAN is typically 20 to 30% too narrow, by our tests."], "values": {"refractive_index_at_long_wavelengths": 1.71, "electronic_permittivity": 2.91, "refractive_index_at_589_nm": 1.73, "refractive_index_at_589_nm_by_polarisation": {"at 14° from a": 1.71, "along b": 1.72, "at 13° from c": 1.76}, "birefringence_at_long_wavelengths": 0.043, "birefringence_at_589_nm": 0.045, "abbe_number": 45, "onset_of_direct_absorption_at_1_per_μm_eV": 5.4, "onset_above_band_gap_eV": 0.91, "onset_of_direct_absorption_at_10_per_μm_eV": 6.06, "direct_absorption_at_589_nm_per_μm": 0, "efficiency_of_an_ideal_solar_cell_0.5_μm_thick_by_direct_absorption_percent": 0.0}, "structure": {"cell": {"a": 8.41, "b": 5.579, "c": 7.279, "beta": 90.88}, "sites": [["Na", "2a", 0, 0, 0], ["In", "2c", 0, 0, 0.5], ["Se", "4i", 0.3617, 0, 0.7318], ["O", "4i", 0.2508, 0, 0.5424], ["O", "4i", 0.2696, 0, 0.9231], ["O", "8j", 0.0218, 0.2588, 0.279]], "relaxed_in": "r²SCAN", "starting_structure": "a calculated one, made by putting other elements into a structure from the Materials Project or the Crystallography Open Database and relaxing it with the learned potential PET-OMat"}, "ground_state": {"method": "r²SCAN", "program": "dft", "energy_above_hull_meV_per_atom": 0, "magnetic_order": "none"}, "notes_on_the_results": {"notes": ["Every transition is moved up by 1.23 eV, which makes the least direct gap 4.63 eV, as in HSE06. The band gap in HSE06 is 4.49 eV, and without phonons nothing is absorbed between the two.", "The transition across r²SCAN's least direct gap, at Γ, is weak: its Kane energy 2|p|²/m is 0.12 eV, as a mean over polarisations. The first transition at that point whose mean Kane energy is 1 eV or more lies 1.09 eV higher.", "Direct absorption that is under 1 per μm, but can still matter in a thick piece, begins at the least direct gap of 4.63 eV.", "Some polarisation reaches 1 per μm at 4.95 eV, and at 5.63 eV all of them do, a spread of 0.69 eV. The first polarisation lies along b and the last at 20° from c, 90° apart.", "Up to 12 eV, the mean ε₂, smoothed by 0.1 eV, has peaks of 2.8 at 8.3 eV, 3.7 at 10.2 eV and 3.8 at 11.8 eV.", "The onsets share the error of HSE06's gap. In our tests on crystals other than halides to which it gave 4 to 6 eV, HSE06 missed 14 measured band gaps by 0.4 eV on average, nearly always too narrow, and 28 edges of absorption by as much, either way."]}, "run_times": {"this_property": ["HSE06 single point with band energies (12 atoms, 36 k-points, bands at 4 k-points): 10 s on 16 vCPUs (AMD EPYC).", "r²SCAN single point with independent-particle optics (12 atoms, 96 k-points, 48-point k-mesh for the optics, 88 bands, k·p interpolation between the k-points): 28 s on 4 vCPUs (AMD EPYC).", "r²SCAN single point with independent-particle optics (12 atoms, 96 k-points, 1 k-point for the optics, 20 empty bands): 12 s on 4 vCPUs (AMD EPYC).", "Together these used 5.3 vCPU-minutes."]}}